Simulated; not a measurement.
{"material": "amorphous Si₂₅Ge₂₂Sb₂₂Te₃₁", "family": "selector and phase-change alloys", "design": {"base": "Sb", "second": "Te", "second_percent": 31, "third": "Ge", "third_percent": 22, "fourth": "Si", "fourth_percent": 25}, "nominal_atomic_percent": {"Ge": 22.0, "Sb": 22.0, "Si": 25.0, "Te": 31.0}, "method": "One cell of this glass, which learned potentials quenched from the melt and DFT then relaxed. One cell's values scatter about the glass's. The melts were cooled under a load, which was chosen to bring six trial glasses near their measured densities. So fast a quench leaves more disorder than a real glass has, and the composition may really crystallise or unmix. VASP then calculated the cells in r²SCAN+rVV10 at one k-point, without spin. A cell counts as relaxed if no force is over 0.15 eV/Å. A learned potential proposes how the ions follow a strain or a field, and directions in which it slides are pinned. That can leave one cell's modulus a fifth too high. The moduli are Voigt's averages, an upper bound. Neighbours are counted within 0.4 Å of the sum of their covalent radii but not across four-membered rings, and their means are over the atoms. The mean bond length averages each kind of bond's median. The formation energy is from the elements' crystals and molecules, whose runs had their own cutoff and k-meshes, with no correction. The electrons' responses are plain r²SCAN's. The spectrum is of independent electrons on a finer mesh, with the empty bands raised by HSE06's shift. Tauc's line is fitted where α is 100,000 to 400,000 per cm. The index is at 1550 nm, from that spectrum alone. The index leaves out the defects' absorption, below the Tauc gap or under 0.25 eV in r²SCAN. A nearly gapless cell's index can be a fifth from the others'.", "check_against_measurements": {"summary": "Against measurements on chalcogenide films and glasses, this method's mean error, and its root-mean-square error in a change, were: density 3% low and 4% (32 cases, and 1 with no value); Young's modulus 14% low and 20% (32 cases); index 7% high and 11% (18 cases); dielectric constant κ 4% high and 24% (8 cases, and 2 with no value); Tauc gap 22% low and 29% (27 cases). Over amorphous materials of all sorts, they were 1% high and 2% for 50 bond lengths, and 1% high and 13% for 53 coordination numbers. Between like materials the Tauc gap did no better than predicting no change. There were too few cases to judge dielectric constant κ. No formation energy or thermal conductivity was compared.", "properties": {"density": {"bar": "met", "least_change_taken_as_resolved": "10%"}, "Young's modulus": {"bar": "missed, with an error in a change of 20%, against a bar of 13% and 44% for predicting no change", "least_change_taken_as_resolved": "22%"}, "refractive index": {"bar": "missed, with an error in a change of 11%, against a bar of 3.5% and 22% for predicting no change", "least_change_taken_as_resolved": "13%"}, "mean bond length": {"bar": "missed, with an error in a change of 2.7% among films, against a bar of 2% and 22% for predicting no change", "least_change_taken_as_resolved": "4%"}, "mean coordination number": {"bar": "missed, with an error in a change of 13% (15% among films), against a bar of 10% and 69% for predicting no change", "least_change_taken_as_resolved": "17%"}}, "failed": {"Tauc gap, between like materials": "an error in a change of 29%, against a bar of 9% and 24% for predicting no change"}}, "atoms_in_the_cell": {"Ge": 22, "Sb": 22, "Si": 25, "Te": 31}, "density_g_per_cm3": 4.849, "youngs_modulus_gpa": 34.235, "mean_coordination": 3.2, "mean_bond_length_angstrom": 2.601, "formation_energy_ev_per_atom": 0.107, "refractive_index": 4.145, "tauc_gap_ev": 0.567, "bulk_modulus_gpa": 24.243, "shear_modulus_gpa": 13.536, "hse06_gap_between_levels_at_gamma_ev": 0.51, "failures": ["It gave no response to a field. Its ε∞ was very uneven or far too large, as a level in the gap can make it, and is left out."], "structure_from_the_learned_potential": {"cubic_cell_side_angstrom": 14.461, "positions_angstrom": {"Ge": [[7.637, 7.6, 12.211], [11.194, 5.146, 12.941], [7.179, 10.646, 14.123], [1.124, 5.464, 8.902], [13.999, 12.812, 7.47], [9.021, 9.403, 11.33], [7.412, 13.3, 11.122], [2.178, 13.616, 3.271], [0.569, 4.493, 12.748], [3.57, 12.953, 1.379], [0.249, 10.984, 1.289], [12.377, 9.89, 9.214], [9.919, 7.144, 8.249], [12.73, 14.178, 2.858], [12.935, 1.877, 5.807], [10.868, 8.265, 10.288], [11.16, 7.63, 6.037], [2.669, 3.281, 1.892], [8.815, 5.744, 13.263], [1.7, 7.665, 14.189], [0.409, 0.49, 6.502], [13.081, 4.21, 6.459]], "Sb": [[13.775, 2.163, 11.823], [6.787, 4.048, 13.591], [11.476, 12.312, 8.31], [10.545, 3.232, 2.102], [4.354, 0.421, 7.897], [5.33, 0.232, 0.336], [1.089, 5.399, 6.212], [12.259, 13.953, 0.276], [3.088, 13.152, 5.842], [0.152, 10.055, 10.618], [7.2, 3.813, 2.036], [14.033, 11.109, 5.355], [1.488, 1.63, 3.966], [11.859, 5.695, 1.006], [13.141, 2.305, 3.192], [0.296, 0.754, 14.121], [6.264, 9.37, 5.094], [4.081, 5.816, 13.602], [6.242, 8.172, 14.415], [13.527, 7.929, 13.651], [4.706, 3.842, 9.359], [11.825, 13.545, 10.98]], "Si": [[5.631, 5.104, 3.726], [8.929, 0.273, 13.949], [5.013, 11.594, 2.703], [10.771, 1.609, 0.09], [2.091, 11.731, 14.36], [9.546, 13.151, 12.296], [10.862, 13.671, 4.289], [4.82, 3.827, 5.573], [2.167, 1.796, 7.53], [7.81, 1.861, 12.584], [2.55, 3.248, 5.757], [7.14, 11.63, 1.777], [9.306, 10.953, 13.101], [0.93, 13.064, 12.776], [7.744, 10.163, 9.402], [1.145, 11.866, 9.028], [7.684, 13.861, 1.322], [0.024, 12.547, 3.193], [11.389, 2.784, 12.604], [13.487, 11.836, 12.127], [4.392, 5.872, 10.971], [6.363, 6.988, 10.337], [12.338, 6.852, 11.56], [13.358, 6.101, 9.549], [13.078, 10.486, 14.004]], "Te": [[3.399, 5.76, 2.722], [9.627, 2.254, 10.86], [11.527, 5.36, 4.766], [0.806, 8.595, 2.136], [3.126, 9.726, 13.204], [5.451, 9.151, 9.445], [4.995, 1.936, 2.612], [8.522, 6.763, 1.222], [8.912, 9.443, 7.331], [8.664, 0.306, 3.505], [1.957, 3.068, 9.772], [7.951, 5.528, 9.005], [10.767, 10.33, 0.583], [13.405, 7.961, 7.609], [0.025, 4.627, 0.91], [4.176, 9.302, 3.182], [7.251, 6.679, 4.821], [2.219, 13.58, 10.621], [4.459, 5.7, 7.254], [10.702, 0.676, 6.39], [11.873, 4.247, 8.791], [11.258, 11.207, 4.808], [2.886, 10.826, 7.535], [8.399, 10.179, 3.382], [5.683, 12.739, 4.854], [2.46, 7.308, 10.136], [5.618, 12.065, 12.603], [6.021, 1.05, 11.006], [2.913, 3.215, 13.513], [6.251, 1.946, 6.464], [7.442, 12.552, 8.679]]}}, "structure_relaxed_by_dft": {"cubic_cell_side_angstrom": 14.517, "positions_angstrom": {"Ge": [[7.693, 7.651, 12.318], [11.273, 5.142, 12.994], [7.252, 10.675, 14.219], [1.08, 5.55, 8.904], [14.046, 12.865, 7.544], [9.066, 9.458, 11.398], [7.498, 13.33, 11.172], [2.283, 13.752, 3.386], [0.493, 4.475, 12.69], [3.557, 13.109, 1.367], [0.307, 11.036, 1.293], [12.379, 9.904, 9.278], [9.883, 7.124, 8.339], [12.826, 14.22, 2.84], [13.078, 1.824, 5.764], [10.874, 8.263, 10.336], [11.11, 7.56, 6.1], [2.715, 3.287, 1.862], [8.868, 5.76, 13.337], [1.746, 7.759, 14.107], [0.455, 0.37, 6.416], [13.185, 4.151, 6.488]], "Sb": [[13.836, 2.051, 11.831], [6.81, 4.045, 13.611], [11.502, 12.313, 8.342], [10.53, 3.144, 2.141], [4.292, 0.484, 7.883], [5.384, 0.27, 0.287], [1.041, 5.44, 6.178], [12.324, 13.985, 0.252], [3.063, 13.045, 5.995], [0.105, 10.076, 10.687], [7.238, 4.019, 2.008], [14.098, 11.181, 5.383], [1.488, 1.727, 3.868], [11.894, 5.594, 1.077], [13.211, 2.314, 3.122], [0.301, 0.741, 14.171], [6.245, 9.557, 5.18], [4.003, 5.921, 13.689], [6.302, 8.194, 0.021], [13.588, 7.913, 13.752], [4.634, 3.921, 9.425], [11.843, 13.576, 11.004]], "Si": [[5.553, 5.187, 3.727], [8.988, 0.279, 14.014], [5.0, 11.723, 2.703], [10.842, 1.598, 0.095], [2.137, 11.802, 14.401], [9.615, 13.193, 12.373], [10.924, 13.752, 4.262], [4.772, 3.902, 5.588], [2.077, 1.793, 7.499], [7.91, 1.875, 12.646], [2.499, 3.279, 5.746], [7.156, 11.711, 1.794], [9.385, 11.0, 13.184], [0.958, 13.109, 12.806], [7.772, 10.187, 9.449], [1.132, 11.839, 9.077], [7.719, 13.937, 1.324], [0.105, 12.636, 3.214], [11.494, 2.764, 12.665], [13.549, 11.885, 12.177], [4.361, 5.968, 11.047], [6.403, 6.999, 10.471], [12.379, 6.895, 11.621], [13.369, 6.15, 9.574], [13.184, 10.516, 14.051]], "Te": [[3.298, 5.794, 2.752], [9.752, 2.156, 10.921], [11.555, 5.3, 4.841], [0.923, 8.593, 2.054], [3.197, 9.814, 13.213], [5.504, 9.109, 9.445], [5.095, 2.04, 2.501], [8.582, 6.856, 1.26], [8.935, 9.412, 7.38], [8.67, 0.303, 3.545], [1.881, 3.159, 9.745], [8.032, 5.447, 9.258], [10.877, 10.272, 0.562], [13.406, 8.033, 7.615], [0.024, 4.617, 0.844], [4.135, 9.435, 3.261], [7.117, 6.765, 4.906], [2.283, 13.543, 10.658], [4.54, 5.783, 7.315], [10.785, 0.742, 6.352], [11.963, 4.223, 8.816], [11.317, 11.277, 4.823], [2.863, 10.639, 7.715], [8.39, 10.251, 3.41], [5.688, 12.774, 4.943], [2.427, 7.398, 10.176], [5.707, 12.105, 12.662], [6.178, 1.057, 11.02], [2.882, 3.303, 13.43], [6.192, 1.979, 6.394], [7.44, 12.572, 8.722]]}}, "run_times": ["melt and quench on a learned NEP in LAMMPS, and an anneal on PET-MAD-S 1.6, 6 runs (100 atoms): 1,041 to 1,417 s each on 4 vCPUs (AMD EPYC).", "r²SCAN+rVV10 relaxation in VASP, 6 runs (100 atoms): 359 to 898 s each on 16 vCPUs (AMD EPYC, Intel Xeon).", "r²SCAN response to a field in VASP, 3 runs (100 atoms): 1,394 to 3,798 s each on 16 vCPUs (AMD EPYC, Intel Xeon).", "r²SCAN+rVV10 force constants in VASP, 3 runs (100 atoms): 396 to 536 s each on 16 vCPUs (AMD EPYC, Intel Xeon).", "r²SCAN+rVV10 elastic constants in VASP, 6 runs (100 atoms): 642 to 1,147 s each on 16 vCPUs (AMD EPYC, Intel Xeon).", "HSE06 levels in VASP, 4 runs (100 atoms): 134 to 180 s each on 16 vCPUs (AMD EPYC, Intel Xeon).", "r²SCAN optical spectrum in VASP, 4 runs (100 atoms): 321 to 669 s each on 16 vCPUs (AMD EPYC, Intel Xeon).", "r²SCAN response to a field in VASP, with no result: 85 s on 16 vCPUs (Intel Xeon)."]}